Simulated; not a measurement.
{"material": "amorphous Sb₁₆Te₆₉Se₁₅", "nominal_atomic_percent": {"Sb": 16.0, "Se": 15.0, "Te": 69.0}, "how_its_cells_were_made": "A learned potential (a NEP) cooled 6 melts of about 100 atoms (starting temperature 1200 K) at 0.7 K/ps, under 0.3 GPa, and another, PET-MAD, annealed them. VASP, in r²SCAN+rVV10 without spin, then relaxed each glass's atoms and volume at 0 K. The melts were cooled under a load, which was chosen to bring six trial glasses near their measured densities. So fast a quench leaves more disorder than a real glass has, and the composition may really crystallise or unmix.", "cell": "Number 5 of 6. One cell's values scatter about the glass's.", "atoms_in_the_cell": {"Sb": 16, "Se": 15, "Te": 69}, "structure": {"method": "A learned potential's quench, last relaxed in r²SCAN+rVV10 by our DFT code.", "cubic_cell_side_angstrom": 15.123, "positions_angstrom": {"Sb": [[7.72, 14.85, 4.57], [1.72, 9.3, 14.2], [13.19, 9.24, 7.64], [0.89, 12.81, 8.06], [10.96, 10.56, 4.8], [0.34, 13.24, 0.04], [13.82, 1.79, 13.6], [2.09, 1.59, 5.78], [10.81, 11.9, 9.48], [1.49, 9.34, 6.01], [14.29, 1.39, 2.61], [9.54, 8.44, 8.83], [4.23, 12.55, 6.58], [5.9, 9.12, 5.31], [7.59, 11.46, 2.77], [2.41, 1.64, 14.85]], "Se": [[5.15, 11.14, 3.79], [0.84, 10.18, 8.39], [8.61, 10.83, 8.45], [3.01, 11.71, 0.24], [3.28, 13.09, 8.99], [11.55, 9.39, 10.18], [5.35, 1.06, 7.85], [4.48, 10.07, 7.31], [14.28, 14.69, 4.53], [8.46, 11.17, 5.23], [1.82, 12.65, 5.57], [10.93, 8.18, 6.56], [0.28, 3.12, 0.15], [14.15, 8.93, 5.19], [8.17, 2.17, 5.4]], "Te": [[8.05, 3.92, 8.82], [10.32, 11.2, 0.64], [0.14, 6.77, 13.8], [9.43, 14.85, 8.79], [11.22, 13.0, 3.1], [12.31, 12.06, 6.99], [2.15, 10.6, 2.44], [6.04, 5.84, 7.93], [1.04, 0.02, 12.85], [1.96, 1.64, 10.08], [14.73, 11.74, 2.63], [6.64, 10.23, 14.56], [5.98, 7.83, 9.74], [5.38, 1.17, 10.9], [9.82, 2.23, 13.94], [12.46, 14.93, 11.17], [5.31, 0.08, 13.54], [2.37, 5.42, 0.19], [5.04, 0.73, 3.76], [7.4, 8.66, 2.14], [8.62, 14.16, 13.24], [4.89, 7.3, 12.49], [5.98, 5.31, 3.72], [0.04, 7.59, 1.93], [2.84, 3.25, 7.96], [13.93, 4.25, 11.49], [14.41, 2.32, 9.54], [1.57, 3.75, 4.04], [14.38, 6.31, 8.28], [7.76, 13.08, 10.9], [7.21, 5.87, 14.36], [1.74, 6.68, 7.04], [14.47, 1.31, 6.42], [3.95, 7.09, 4.54], [10.17, 8.47, 2.29], [10.93, 9.49, 13.62], [2.74, 8.97, 11.55], [11.3, 2.04, 3.28], [10.81, 15.06, 5.02], [14.12, 12.19, 10.8], [1.82, 15.04, 1.92], [11.17, 13.15, 12.95], [3.86, 13.01, 12.65], [5.65, 14.13, 1.55], [10.45, 6.32, 11.99], [14.13, 10.96, 13.32], [13.07, 5.87, 2.43], [10.77, 2.16, 11.39], [10.67, 4.9, 8.8], [7.05, 14.26, 7.52], [8.33, 8.39, 13.0], [4.0, 7.73, 0.21], [7.91, 2.95, 1.83], [13.03, 14.88, 0.57], [11.42, 3.8, 6.27], [5.75, 2.89, 5.88], [0.85, 6.3, 11.11], [13.31, 9.66, 1.32], [5.87, 11.16, 11.98], [9.74, 5.73, 3.1], [4.97, 3.85, 11.41], [6.0, 3.27, 14.95], [8.18, 6.14, 5.36], [8.23, 0.16, 1.57], [3.72, 3.54, 2.12], [13.43, 5.54, 5.58], [11.49, 6.45, 14.66], [11.84, 3.65, 0.09], [7.71, 4.77, 11.69]]}}, "density": {"method": "The volume that VASP's r²SCAN+rVV10 gave after the learned potential's quench.", "known_error": "It was about 4% under the measured density in 32 chalcogenide glasses and films.", "g_per_cm3": 5.73}, "thermal_conductivity": {"method": "Calculated by the harmonic theory of Allen and Feldman, in r²SCAN+rVV10 without spin, by our plane-wave PAW DFT code. That relaxed the cell's atoms again at its volume, to 0.003 eV/Å, and found its force constants by perturbation theory, at 300 eV and Γ. They were interpolated to 4×4×4 wavevectors. The long-ranged forces of the Born charges are left out in this cell, where the filled and empty levels at that k-point, which may be a defect's, lie within 0.5 eV, and the levels there are smeared by 0.05 eV. A mode's diffusivity sums its couplings to the others by the heat flux, and we gave that sum's delta function a Gaussian's standard deviation of 0.27 meV, which is four spacings of the lower half of the modes. The modes have Bose–Einstein statistics, and the structure is frozen at every temperature. Anharmonicity, the long free paths of sound waves, any electrons' heat and a film's interfaces are left out.", "known_error": "It usually reads low, and it failed its check on changes. For about 35 chalcogenide glasses and films at room temperature, it gave a median of about 0.75 of the measured value, and 0.6 to 1.15 for eight in ten. Most bulk selenides read about 0.7, as did Ge₂Sb₂Te₅, the best-measured film, while one laboratory's films and two Te-rich glasses mostly read high. It followed the changes among bulk Ge–Ga–Se glasses, but among like tellurides it did worse than assuming none. Other temperatures are unchecked, and many such glasses soften or crystallise below 600 K.", "at_300_k_w_per_m_k": 0.146, "along_x_y_and_z_at_300_k_w_per_m_k": [0.142, 0.143, 0.155], "by_temperature_w_per_m_k": {"100 K": 0.138, "150 K": 0.143, "200 K": 0.145, "250 K": 0.146, "300 K": 0.146, "400 K": 0.147, "500 K": 0.147, "600 K": 0.147}}, "run_times": ["r²SCAN+rVV10 relaxation, perturbation theory and Allen–Feldman sums in our DFT code (100 atoms): 3,374 s on 16 vCPUs (AMD EPYC)."]}